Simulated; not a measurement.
{"formula": "InGaHfCl6", "space_group": "P312", "property": "relaxed structure and formation energy", "method": {"name": "r²SCAN+rVV10", "program": "dft"}, "notes": ["A learned potential took the relaxation's first steps, and DFT finished it. No distortion of lower symmetry was looked for, except any that an order of spins or orbitals brings, so the crystal may be unstable against one.", "The values with spin–orbit coupling rest on a further run, with no atom moved. All the others leave it out.", "The hull is built from a list of measured and predicted phases of these elements, in the same method. Most of those were relaxed by a learned potential and then loosely by DFT, which in a few left the potential's cell as it was.", "In our tests the cohesive energies of 22 transition metals missed by 0.4 eV per atom on average, and a compound carries its elements' errors in proportion.", "Our list of phases has no other structure of this formula, so none was compared.", "The gap of a halide in r²SCAN+rVV10 is typically 25 to 35% too narrow, by our tests."], "values": {"formation_energy_eV_per_atom": -1.595, "energy_above_hull_meV_per_atom": 71, "cohesive_energy_eV_per_atom": 3.84, "band_gap_eV": 2.95, "gap_is_direct": false, "least_direct_gap_eV": 3.1, "density_g_per_cm3": 3.49, "volume_Å3_per_atom": 30.47, "magnetic_order": "none", "formation_energy_with_spin_orbit_eV_per_atom": -1.591, "band_gap_with_spin_orbit_eV": 2.86, "least_direct_gap_with_spin_orbit_eV": 3.03, "dimensions_of_bonding": 3, "is_polar": false, "nearest_neighbours_Å": {"Hf–Cl": 2.46, "Ga–Cl": 2.93, "In–Cl": 3.13}, "neighbours": {"In": "6 Cl at 3.13 Å [InCl₆ octahedron, angles 77 to 95°]", "Ga": "6 Cl at 2.93 Å [GaCl₆ octahedron, angles 71 to 99°]", "Hf": "6 Cl at 2.46 Å [HfCl₆ octahedron]", "Cl": "1 Hf at 2.46 Å, 1 Ga at 2.93 Å and 1 In at 3.13 Å"}, "lowest_mixture_of_other_formulas": [{"formula": "In2HfCl6", "space_group": "P2_1/c", "share_of_atoms": 0.5, "formation_energy_eV_per_atom": -1.709, "structure_is_from": "OQMD"}, {"formula": "HfCl4", "space_group": "P2/c", "share_of_atoms": 0.278, "formation_energy_eV_per_atom": -2.168, "structure_is_from": "the Materials Project"}, {"formula": "GaCl2", "space_group": "C2/m", "share_of_atoms": 0.167, "formation_energy_eV_per_atom": -1.258, "structure_is_by_analogy": true}, {"formula": "Ga", "share_of_atoms": 0.056}], "energy_above_that_mixture_meV_per_atom": 71}, "structure": {"cell": {"a": 7.192, "c": 6.121}, "sites": [["In", "1a", 0, 0, 0], ["Ga", "1d", "1/3", "2/3", 0.5], ["Hf", "1f", "2/3", "1/3", 0.5], ["Cl", "6l", 0.3927, 0.0488, 0.7309]], "relaxed_in": "r²SCAN+rVV10", "before_relaxation": {"source": "a calculated one from the Alexandria database", "space_group": "P312", "cell": {"a": 7.262, "c": 6.56}, "sites": [["In", "1a", 0, 0, 0], ["Ga", "1d", "1/3", "2/3", 0.5], ["Hf", "1f", "2/3", "1/3", 0.5], ["Cl", "6l", 0.391, 0.0527, 0.7164]]}}, "notes_on_the_results": {"notes": ["Through its 6 Cl, In shares corners with 6 Ga and 6 Hf. Through its 6 Cl, Ga shares edges with 3 Hf, and corners with 6 In. Through its 6 Cl, Hf shares edges with 3 Ga, and corners with 6 In.", "The formation energy is relative to fcc In, α-Ga, hcp Hf and Cl₂ molecules.", "The GaCl₂ in the mixture lies 30 meV per atom below a measured form, which is in space group Pnna (COD 2107309).", "No moments survive from a start with parallel spins.", "The band gap is indirect, from Γ to a point near k = (0.39, −0.17, 0.48). The least direct gap lies at a point near k = (0, 0, 0.29). Here k is in the reciprocal axes of the conventional cell."], "on_the_method": {"known_error": "On compounds with a large volume per atom in our tests, it missed measured formation enthalpies by 0.06 eV per atom and volumes by 1.7% on average. Its competing phases and elements may have used any of our builds. Put on one zero, their energies agreed within 0.13 meV per atom in nine of ten, but about one magnetic run in fifty ended in another state."}}, "run_times": {"relaxation_and_ground_state": ["The learned potential PET-MAD, first guess at the structure, which DFT may not use (9 atoms): 13 s on 4 vCPUs (Intel Xeon).", "r²SCAN+rVV10 single point, 2 runs (9 atoms): 13 s (4×4×4 k-mesh, spin-polarised) and 14 s (36 k-points) on 4 vCPUs.", "r²SCAN+rVV10 relaxation (9 atoms, 4×4×4 k-mesh, 6 steps): 34 s on 4 vCPUs (Intel Xeon).", "r²SCAN+rVV10 relaxation (9 atoms, 150 k-points, 2 steps): 5 s on 16 vCPUs (AMD EPYC).", "r²SCAN+rVV10 single point with band energies, 2 runs (9 atoms, 4×4×4 k-mesh): 9 s (bands at 27 k-points) and 21 s (bands at 49 k-points) on 4 vCPUs.", "r²SCAN+rVV10+SOC single point with band energies (9 atoms, 36 k-points, bands at 9 k-points): 9 s on 16 vCPUs (AMD EPYC).", "Together these used 11 vCPU-minutes."]}}